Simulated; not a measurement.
{"material": "amorphous Ti₀.₆Be₀.₄O₁.₆ on GaN", "family": "amorphous insulators on GaN and silicon carbide", "design": {"channel": "GaN", "host": "Ti", "guest": "Be", "share": 0.4, "nitrogen": 0}, "what": "band alignment of amorphous Ti₀.₆Be₀.₄O₁.₆ on GaN(0001)", "method": "The line-up is the mean of 10 stacks in r²SCAN, and the insulator's edges are the median of 6 vibrating cells in dielectric-dependent PBE0. All were quenched with the learned potential PET-MAD. The channel's edges are HSE06's, with spin–orbit coupling. The code is our DFT code, but for the channel's lattice and spin–orbit shift and the permittivity, which are VASP's. The interfaces are abrupt, with no interlayer. A stack has a gap if r²SCAN gives it over 0.3 eV at its one k-point. The others are averaged in, and the barriers are unsound if they are the majority. The optical permittivity is from r²SCAN in VASP.", "check_against_measurements": {"summary": "Barriers for holes were compared with 18 photoemission values from three groups, mostly of simple oxides on GaN. A change of insulator within one group's values was 0.63 eV off, against 1.03 eV for predicting no change, but among the metal oxides alone it was hardly better than predicting no change. Barriers for electrons failed the same check (1.6 eV off, no better than no change), and oxynitrides, the interface's own dipole and the other properties are unchecked.", "properties": {"barrier for holes": {"bar": "missed, with an error in a change of 0.63 eV, where 0.5 was allowed and predicting no change gives 1.03", "least_change_taken_as_resolved": "0.65 eV"}}, "failed": {"barrier for electrons": "an error in a change of 1.63 eV, against a bar of 0.50 and 1.60 for predicting no change"}}, "known_limit": "Against 12 measured cases on GaN and SiC, ten of this method's conduction edges were within about 0.8 eV, as often high as low. MgO's was about 3 eV too low, and that of an oxide of Al and Ti 1.5 eV too high. So a change in the barrier for electrons between insulators was no better than predicting none.", "caveats": ["By our own rule, a cell is partly crystallised if its cations' strongest Bragg peak is over half a perfect crystal's. Glassy ones have 0.15 to 0.4 of it, and some lie between.", "The hybrid's gaps of these glasses can miss those of real films by about 2 eV either way. Silica's is 9.9 eV against a measured 8.9 (Afanas'ev and Stesmans, 2000), and MgO's barriers on GaN are 2.3 eV for holes and 0.1 for electrons, against a measured 1.2 and 2.8 (Supardan and colleagues, 2019)."], "against_photoemission": "This very pair wasn't compared. In the check's TiO₂ on GaN, the insulator's conduction edge over the channel's valence edge is 0.53 eV above one group's measured value, and the barrier for holes is 0.34 eV above one group's measured value. This design may miss by another amount.", "percent_of_stacks_with_a_gap": 100.0, "channel_gap_ev": 3.154, "values": {"electron_barrier_ev": 0.802, "hole_barrier_ev": 1.095, "insulator_gap_ev": 5.052, "density_g_cm3": 3.174, "optical_permittivity": 4.152}, "standard_errors_of_sampling": {"electron_barrier_ev": 0.106, "hole_barrier_ev": 0.095, "insulator_gap_ev": 0.084, "density_g_cm3": 0.031, "optical_permittivity": 0.075}, "partly_crystallised_but_counted_with_the_rest": {"stacks": "0 of 10", "cells_of_the_glass": "0 of 6"}, "definitions": "The barrier for holes is the channel's valence edge less the insulator's, and that for electrons is the insulator's conduction edge less the channel's. By our own rule, the glass's valence edge passes over one filled level for every 20 anions, which in oxides usually puts it 0.2 to 0.7 eV under the highest, and with nitrogen can put it further. Its conduction edge passes over up to as many empty levels that are spread over fewer than ten atoms.", "run_times": ["r²SCAN and HSE06 on the channel's crystal in our DFT code (4 atoms): 11 s on 16 vCPUs (Intel Xeon).", "melt, quench and vibrations of the glass with PET-MAD, 6 runs (117 atoms): 2,431 to 4,009 s each on 4 vCPUs (AMD EPYC).", "r²SCAN relaxation of the glass in our DFT code, 6 runs (117 atoms): 171 to 417 s each on 16 vCPUs (AMD EPYC).", "levels of the glass in our DFT code, once with HSE06 and twice with dielectric-dependent PBE0, 6 runs (117 atoms): 434 to 1,098 s each on 16 vCPUs (AMD EPYC, Intel Xeon).", "melt and quench of the insulator on the channel with PET-MAD, 10 runs (294 atoms): 985 to 2,356 s each on 16 vCPUs (AMD EPYC, Intel Xeon).", "r²SCAN relaxation of the stack in our DFT code, 10 runs (384 atoms): 344 to 1,113 s each on 16 vCPUs (Intel Xeon)."]}